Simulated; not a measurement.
{"material": "amorphous SiO₂/largely crystalline HfO₂ with an oxide layer of 50% B and 50% In", "family": "dipole layers between amorphous silica and largely crystalline hafnia", "design": {"dopant": "B", "codopant": "In", "share": 50}, "added_cations_1e14_per_cm2": {"B": 3.63, "In": 3.63}, "method": "Learned potentials made this structure. NEP89 quenched the two films, and PET-MAD relaxed them, and then, with every mass set to 25 u, melted the middle of the stack at 5000 K, held it at 3200 K for 4.5 ps, cooled it to 1400 K in 9 ps and then to 100 K, and relaxed it. r²SCAN at 500 eV (PAW, Γ point, dipole correction) then relaxed it for up to 12 steps, towards 0.12 eV/Å. Atoms tagged 0 stayed where the potentials put them, and those tagged 2 moved as one body. The undoped stacks' and crystalline oxides' values were calculated beforehand in the DFT code, with the same PAW files. A threshold shift is the vacuum step of a blank, which is the same stack with a layer of HfO₂, less this stack's.", "check_against_measurements": "This method missed its check: for six elements, differences between mean shifts were 0.32 V off, where 0.25 was allowed and predicting no change gives 0.44. That supports a large change's direction, and not its size. The other quantities are unchecked. No measured shift was compared for B. No measured shift was compared for In.", "limits": "There is no silicon channel, gate metal or fixed charge, and the layer was put at the interface by hand. The potentials have no explicit long-range electrostatics. PET-MAD's energies favour large dipoles more than r²SCAN's do, so it probably exaggerates differences between layers. The slab's free faces can set its gap. The melt's height is fixed by an assumed volume for each oxide, which the added thickness mostly repeats.", "note": "This is one small glass. Its step scatters from glass to glass by 0.6 to 1.2 V, depending on the layer, so only the mean of many is a prediction. A state's shares are as the DFT code divides it among the atoms, and another division would give other shares.", "zero_of_the_shifts": "The blank only adds HfO₂ to HfO₂, which should shift nothing, yet its vacuum step lies 0.26 ± 0.05 V from that of the stack with no layer, for an unknown cause. So the zero of these shifts is unsure by about that much, and those from the blank were mostly more negative than the measured ones. This layer's mean shift is negative from the blank and positive from the stack with no layer, so the calculation doesn't show which way it moves a threshold.", "threshold_shift_of_all_cells_V": {"mean": -0.071, "standard_error": 0.074, "cells": 126, "mean_from_the_stack_with_no_layer": 0.189}, "r2SCAN": {"vacuum_step_hafnia_less_silica_eV": -1.262, "slab_gap_eV": 2.973, "highest_filled_state_shares": {"Si": 0.02, "O": 0.95, "Hf": 0.02, "In": 0.0, "B": 0.0}, "lowest_empty_state_shares": {"Si": 0.01, "O": 0.51, "Hf": 0.05, "In": 0.4, "B": 0.02}, "threshold_shift_V": -0.364, "largest_force_left_eV_per_angstrom": 0.096, "dopants": {"B": {"effective_coordination_number": 2.98, "oxygen_bond_angstrom": 1.373, "share_of_its_oxygens_on_Si": 0.3, "share_of_its_oxygens_on_Hf": 0.2}, "In": {"effective_coordination_number": 4.14, "oxygen_bond_angstrom": 2.093, "share_of_its_oxygens_on_Si": 0.2, "share_of_its_oxygens_on_Hf": 0.67}}, "Si_O_Si_bridges": 44, "oxygens_on_one_Si": 8, "O_O_bonds": 0}, "structure_from_the_learned_potentials": {"cell_angstrom": [10.5, 10.5, 29.0], "elements": "Si Si O O Si O O Si O Si Si Si O O O O Si Si O O O O Si O O O O O Si O Si O O O O O Si O Si O Si O O O O O O O O O Si O Si Si Si Si O Si O O O O O Si Si O O O O O O Si O O O O O O Hf O O O O O Hf O O Hf O Hf O O Hf O O O Hf Hf O Hf Hf O O Hf O O O O Hf Hf O Hf Hf Hf O O O O Hf O O O O O O O Hf O Hf Hf O O Hf O O O O Hf Hf Hf O Hf O O O O O O In O In O O In B In B O O B O O O B", "tags": "10011110111001011101001010100101101010011100011111101000111000010011101011221221211222222111112112122221121222212121111222111111212221212121112211111111111111111111", "positions_angstrom": [[10.115, 4.533, 13.115], [10.06, 7.42, 6.359], [2.42, 7.739, 7.497], [3.543, 7.89, 9.777], [0.771, 0.868, 15.037], [0.867, 3.416, 9.658], [5.795, 6.092, 9.282], [6.4, 3.985, 6.905], [4.85, 10.052, 9.94], [3.091, 1.848, 13.122], [9.891, 3.541, 15.884], [7.18, 6.887, 6.052], [9.618, 8.591, 7.41], [3.927, 0.685, 12.335], [2.889, 2.609, 8.421], [0.934, 9.344, 10.023], [1.34, 2.77, 11.094], [7.186, 5.195, 9.415], [6.654, 5.325, 5.962], [2.654, 6.277, 14.64], [2.307, 5.9, 5.701], [6.117, 7.909, 5.322], [5.151, 5.295, 10.583], [0.992, 3.598, 6.895], [4.084, 4.207, 10.075], [8.722, 7.001, 5.493], [10.237, 7.302, 11.078], [6.251, 1.048, 8.469], [8.091, 9.01, 7.775], [6.577, 4.493, 10.823], [3.432, 8.661, 8.347], [1.611, 1.174, 10.686], [1.655, 1.304, 13.762], [0.709, 1.144, 8.343], [8.99, 5.357, 12.319], [4.889, 4.062, 7.475], [8.808, 6.581, 11.272], [2.571, 5.163, 8.176], [4.986, 8.916, 5.947], [2.188, 7.888, 11.94], [1.566, 0.183, 9.352], [0.152, 9.382, 12.595], [0.806, 8.001, 5.455], [0.138, 6.085, 7.12], [6.625, 2.439, 6.324], [0.04, 1.974, 16.006], [6.521, 0.32, 11.345], [2.684, 2.596, 17.818], [0.241, 3.439, 12.095], [8.516, 5.996, 9.781], [3.698, 7.688, 11.365], [2.778, 10.134, 8.34], [0.76, 8.482, 11.388], [1.266, 2.675, 8.23], [3.678, 4.028, 8.541], [6.469, 0.862, 6.844], [4.41, 6.25, 11.652], [4.961, 10.248, 11.574], [9.515, 3.643, 14.315], [7.447, 4.266, 8.104], [7.717, 10.283, 6.788], [4.834, 8.659, 7.553], [3.55, 8.438, 5.26], [6.422, 10.498, 9.694], [1.484, 5.181, 6.95], [7.299, 7.582, 7.538], [2.679, 2.982, 12.031], [7.641, 9.496, 9.273], [1.79, 0.223, 16.152], [5.354, 0.035, 5.919], [4.705, 8.739, 12.143], [2.321, 7.546, 5.882], [2.176, 9.4, 18.217], [6.066, 4.007, 16.055], [3.68, 4.308, 23.689], [6.125, 7.802, 23.736], [10.152, 0.55, 19.134], [6.445, 6.05, 21.924], [7.562, 0.803, 22.204], [0.272, 5.749, 18.763], [3.724, 6.047, 21.728], [10.309, 7.875, 20.207], [4.999, 7.902, 19.456], [8.979, 9.55, 21.727], [7.562, 4.302, 22.21], [8.933, 7.803, 23.685], [3.679, 0.803, 23.679], [2.313, 7.8, 22.206], [6.12, 0.798, 23.729], [1.684, 4.47, 17.934], [5.054, 0.795, 20.067], [7.186, 5.54, 14.641], [8.946, 9.378, 19.532], [7.454, 9.497, 18.098], [8.926, 0.805, 23.681], [4.359, 8.068, 16.089], [1.169, 7.617, 18.802], [10.227, 6.05, 23.313], [2.586, 7.864, 20.192], [2.313, 4.302, 22.21], [4.978, 9.548, 23.308], [6.444, 2.553, 21.922], [1.199, 9.551, 21.926], [7.013, 4.467, 17.853], [0.642, 4.486, 16.252], [6.124, 4.298, 23.74], [10.044, 8.568, 17.835], [8.972, 2.556, 21.728], [4.976, 6.049, 23.316], [2.31, 0.802, 22.209], [3.723, 2.558, 21.73], [9.022, 6.24, 19.639], [7.565, 7.8, 22.21], [4.017, 2.609, 19.568], [1.194, 6.05, 21.919], [8.121, 6.286, 17.807], [8.683, 3.898, 16.825], [5.559, 6.063, 17.859], [9.088, 2.398, 19.568], [8.931, 4.308, 23.686], [3.726, 9.548, 21.724], [1.193, 2.551, 21.919], [2.476, 0.899, 19.897], [7.765, 7.773, 20.127], [2.72, 4.286, 19.931], [0.348, 2.915, 18.717], [1.348, 1.048, 18.203], [9.218, 8.164, 14.133], [10.226, 9.55, 23.315], [4.227, 6.0, 19.484], [0.875, 7.798, 23.736], [0.869, 0.802, 23.738], [4.975, 2.551, 23.315], [5.31, 4.195, 19.477], [0.874, 4.298, 23.736], [8.185, 4.36, 19.874], [3.682, 7.801, 23.678], [3.82, 9.554, 19.596], [10.224, 2.551, 23.313], [5.843, 8.07, 17.398], [5.109, 2.093, 17.842], [6.389, 0.696, 18.581], [6.449, 9.549, 21.916], [8.972, 6.053, 21.728], [10.148, 10.247, 14.705], [4.826, 5.497, 14.652], [7.852, 0.685, 20.128], [7.546, 2.385, 18.335], [4.266, 2.838, 16.179], [4.911, 9.898, 17.887], [2.51, 8.706, 16.17], [7.08, 8.103, 15.728], [3.262, 4.654, 16.283], [7.196, 7.37, 13.766], [9.982, 9.236, 13.772], [9.068, 7.725, 16.266], [6.045, 5.02, 15.099], [0.52, 5.714, 13.821], [0.859, 7.379, 15.631], [3.587, 5.479, 15.241], [2.688, 6.3, 18.161], [7.571, 7.486, 11.799], [4.04, 2.332, 14.29], [1.29, 6.371, 14.732]]}, "structure_after_r2SCAN": {"cell_angstrom": [10.5, 10.5, 29.0], "elements": "Si Si O O Si O O Si O Si Si Si O O O O Si Si O O O O Si O O O O O Si O Si O O O O O Si O Si O Si O O O O O O O O O Si O Si Si Si Si O Si O O O O O Si Si O O O O O O Si O O O O O O Hf O O O O O Hf O O Hf O Hf O O Hf O O O Hf Hf O Hf Hf O O Hf O O O O Hf Hf O Hf Hf Hf O O O O Hf O O O O O O O Hf O Hf Hf O O Hf O O O O Hf Hf Hf O Hf O O O O O O In O In O O In B In B O O B O O O B", "tags": "10011110111001011101001010100101101010011100011111101000111000010011101011221221211222222111112112122221121222212121111222111111212221212121112211111111111111111111", "positions_angstrom": [[10.404, 4.401, 13.173], [10.06, 7.42, 6.359], [2.42, 7.739, 7.497], [3.588, 7.861, 9.758], [1.146, 0.65, 15.053], [0.913, 3.376, 9.688], [5.917, 6.096, 9.352], [6.4, 3.985, 6.905], [4.893, 10.024, 9.922], [3.274, 1.826, 13.093], [10.401, 3.33, 15.916], [7.18, 6.887, 6.052], [9.618, 8.591, 7.41], [4.032, 0.605, 12.337], [2.889, 2.609, 8.421], [0.941, 9.295, 9.961], [1.454, 2.684, 11.084], [7.261, 5.131, 9.467], [6.654, 5.325, 5.962], [3.159, 5.919, 14.486], [2.307, 5.9, 5.701], [6.117, 7.909, 5.322], [5.214, 5.267, 10.6], [0.992, 3.598, 6.895], [4.128, 4.221, 10.052], [8.722, 7.001, 5.493], [10.436, 7.158, 11.029], [6.251, 1.048, 8.469], [8.091, 9.01, 7.775], [6.611, 4.419, 10.849], [3.432, 8.661, 8.347], [1.682, 1.101, 10.669], [1.882, 1.238, 13.756], [0.709, 1.144, 8.343], [9.267, 5.251, 12.408], [4.889, 4.062, 7.475], [9.033, 6.416, 11.302], [2.571, 5.163, 8.176], [4.986, 8.916, 5.947], [2.289, 7.932, 11.935], [1.561, 0.156, 9.328], [0.182, 9.347, 12.493], [0.806, 8.001, 5.455], [0.138, 6.085, 7.12], [6.625, 2.439, 6.324], [0.4, 1.723, 16.025], [6.583, 0.309, 11.311], [3.253, 2.369, 17.739], [0.372, 3.259, 12.127], [8.659, 5.801, 9.842], [3.782, 7.665, 11.345], [2.778, 10.134, 8.34], [0.847, 8.433, 11.332], [1.266, 2.675, 8.23], [3.678, 4.028, 8.541], [6.469, 0.862, 6.844], [4.449, 6.215, 11.651], [5.053, 10.197, 11.552], [9.859, 3.525, 14.409], [7.447, 4.266, 8.104], [7.717, 10.283, 6.788], [4.834, 8.659, 7.553], [3.55, 8.438, 5.26], [6.455, 10.492, 9.677], [1.484, 5.181, 6.95], [7.299, 7.582, 7.538], [2.829, 2.91, 11.966], [7.676, 9.497, 9.27], [2.272, 0.035, 16.081], [5.354, 0.035, 5.919], [4.823, 8.687, 12.106], [2.321, 7.546, 5.882], [2.77, 9.195, 18.134], [6.608, 3.737, 16.017], [4.333, 4.092, 23.613], [6.778, 7.586, 23.66], [10.734, 0.351, 19.061], [7.098, 5.834, 21.848], [8.215, 0.586, 22.128], [0.849, 5.547, 18.641], [4.377, 5.831, 21.652], [10.924, 7.651, 20.134], [5.606, 7.686, 19.39], [9.632, 9.334, 21.651], [8.215, 4.085, 22.134], [9.586, 7.587, 23.609], [4.332, 0.587, 23.603], [2.966, 7.583, 22.13], [6.773, 0.582, 23.653], [2.268, 4.256, 17.867], [5.667, 0.573, 20.001], [7.731, 5.413, 14.809], [9.549, 9.169, 19.455], [8.033, 9.27, 18.055], [9.579, 0.588, 23.605], [4.89, 7.801, 16.03], [1.766, 7.408, 18.733], [10.88, 5.834, 23.237], [3.204, 7.653, 20.112], [2.966, 4.085, 22.134], [5.631, 9.332, 23.232], [7.097, 2.336, 21.846], [1.852, 9.335, 21.85], [7.537, 4.258, 17.826], [1.244, 4.176, 16.168], [6.777, 4.081, 23.664], [10.643, 8.367, 17.762], [9.625, 2.34, 21.652], [5.628, 5.833, 23.24], [2.963, 0.586, 22.133], [4.376, 2.342, 21.654], [9.623, 6.019, 19.56], [8.218, 7.584, 22.134], [4.616, 2.375, 19.491], [1.847, 5.834, 21.843], [8.665, 6.131, 17.749], [9.306, 3.733, 16.969], [6.117, 5.839, 17.79], [9.665, 2.199, 19.479], [9.584, 4.092, 23.61], [4.379, 9.332, 21.648], [1.846, 2.335, 21.843], [3.091, 0.678, 19.829], [8.389, 7.557, 20.059], [3.337, 4.06, 19.856], [0.956, 2.7, 18.688], [1.929, 0.828, 18.159], [9.699, 7.875, 14.124], [10.878, 9.334, 23.239], [4.812, 5.788, 19.422], [1.528, 7.582, 23.66], [1.522, 0.586, 23.662], [5.628, 2.335, 23.239], [5.912, 3.962, 19.397], [1.526, 4.082, 23.66], [8.766, 4.156, 19.827], [4.335, 7.585, 23.602], [4.419, 9.338, 19.523], [10.877, 2.335, 23.237], [6.398, 7.856, 17.343], [5.651, 1.825, 17.744], [6.98, 0.47, 18.507], [7.102, 9.333, 21.84], [9.625, 5.836, 21.652], [10.592, 9.957, 14.76], [5.386, 5.251, 14.587], [8.461, 0.47, 20.049], [8.072, 2.178, 18.297], [4.782, 2.604, 16.103], [5.482, 9.673, 17.809], [3.062, 8.526, 16.076], [7.626, 8.031, 15.718], [3.844, 4.462, 16.256], [7.609, 7.194, 13.835], [10.313, 9.037, 13.768], [9.608, 7.486, 16.248], [6.585, 4.799, 15.116], [0.943, 5.51, 13.778], [1.452, 7.136, 15.56], [4.124, 5.224, 15.154], [3.278, 6.082, 18.118], [7.812, 7.329, 11.851], [4.271, 2.347, 14.205], [1.811, 6.118, 14.648]]}, "run_times": ["melt and quench of 2 cells with the learned potential PET-MAD, 64 runs (164 atoms): 2,041 to 6,182 s each on 4 vCPUs (AMD EPYC, Intel Xeon).", "r²SCAN relaxation, 128 runs (164 atoms): 115 to 1,090 s each on 16 vCPUs (AMD EPYC, Intel Xeon).", "HSE06 single point, 4 runs (164 atoms): 442 to 849 s each on 16 vCPUs (AMD EPYC, Intel Xeon)."]}